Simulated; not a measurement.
{"formula": "Hf2PdPt3", "space_group": "Pmc2_1", "property": "relaxed structure and formation energy", "method": {"name": "r²SCAN", "program": "our DFT code", "known_error": "On alloys and other crystals with few anions or none in our tests, it missed measured formation enthalpies by 0.05 eV per atom and volumes by 1.5% on average. Its competing phases and elements may have used any of our builds. Put on one zero, their energies agreed within 0.13 meV per atom in nine of ten, but about one magnetic run in fifty ended in another state."}, "notes": ["A learned potential took the relaxation's first steps, and DFT finished it. No distortion of lower symmetry was looked for, except any that an order of spins or orbitals brings, so the crystal may be unstable against one.", "The values with spin–orbit coupling rest on a further run, with no atom moved. All the others leave it out. In our tests on six compounds, our DFT code and VASP differed by 0.01 eV per atom on average in the coupling's effect on the formation energy.", "The hull is built from a list of measured and predicted phases of these elements, in the same method. Most of those were relaxed by a learned potential and then loosely by DFT, which in a few left the potential's cell as it was.", "In our tests the cohesive energies of 22 transition metals missed by 0.4 eV per atom on average, and a compound carries its elements' errors in proportion.", "The states at the Fermi level are averaged over about 0.1 eV.", "A label such as Hf1 counts that element's sites, in the structure's order.", "The formation energy is relative to hcp Hf, fcc Pd (ferromagnetic in r²SCAN, unlike the real metal; the moments lower that metal by about 10 meV per Pd atom) and fcc Pt.", "Our list of phases has no other structure of this formula, so none was compared."], "structure": {"cell": {"a": 4.141, "b": 8.606, "c": 5.659}, "sites": [["Hf", "2a", 0, 0.1446, 0], ["Hf", "2b", 0.5, 0.3553, 0.3204], ["Pd", "2a", 0, 0.488, 0.0478], ["Pt", "2a", 0, 0.1806, 0.5056], ["Pt", "2b", 0.5, 0.0142, 0.2743], ["Pt", "2b", 0.5, 0.3235, 0.8163]], "relaxed_in": "r²SCAN", "before_relaxation": {"source": "a calculated one from the Alexandria database", "space_group": "Pmc2_1", "cell": {"a": 4.181, "b": 8.639, "c": 5.678}, "sites": [["Hf", "2a", 0, 0.1447, 0], ["Hf", "2b", 0.5, 0.355, 0.3214], ["Pd", "2a", 0, 0.4877, 0.0494], ["Pt", "2a", 0, 0.1803, 0.505], ["Pt", "2b", 0.5, 0.0142, 0.2732], ["Pt", "2b", 0.5, 0.3235, 0.8178]]}}, "values": {"formation_energy_eV_per_atom": -1.075, "energy_above_hull_meV_per_atom": 51, "cohesive_energy_eV_per_atom": 6.72, "band_gap_eV": 0.0, "states_at_fermi_level_per_eV_per_atom": 0.3, "unenhanced_sommerfeld_coefficient_mJ_per_K2_per_mol_of_atoms": 0.7, "density_g_per_cm3": 17.27, "volume_Å3_per_atom": 16.81, "magnetic_order": "none", "formation_energy_with_spin_orbit_eV_per_atom": -1.06, "band_gap_with_spin_orbit_eV": 0.0, "states_at_fermi_level_with_spin_orbit_per_eV_per_atom": 0.26, "dimensions_of_bonding": 3, "is_polar": true, "nearest_neighbours_Å": {"Hf–Pt": 2.76, "Hf–Pd": 2.79}, "neighbours": {"Hf1": "9 Pt at 2.78 to 2.88 Å, 1 Pd at 2.97 Å and 2 Hf at 3.30 Å", "Hf2": "6 Pt at 2.76 to 2.95 Å, 4 Pd (2 at 2.79 and 2 at 2.82 Å) and 2 Hf at 3.30 Å", "Pd": "5 Hf (2 at 2.79, 2 at 2.82 and 1 at 2.97 Å), 5 Pt (2 at 2.83, 1 at 2.86 and 2 at 3.04 Å) and 2 Pd at 2.84 Å [cuboctahedron]", "Pt1": "5 Hf at 2.77 to 2.88 Å, 6 Pt (2 at 2.84, 2 at 2.98 and 2 at 3.07 Å) and 1 Pd at 2.86 Å [cuboctahedron]", "Pt2": "5 Hf (2 at 2.79, 2 at 2.82 and 1 at 2.95 Å) and 7 Pt (4 at 2.84, 1 at 2.92 and 2 at 3.07 Å) [cuboctahedron]", "Pt3": "5 Hf at 2.76 to 2.87 Å, 4 Pd (2 at 2.83 and 2 at 3.04 Å) and 3 Pt (1 at 2.92 and 2 at 2.98 Å) [cuboctahedron]"}, "lowest_mixture_of_other_formulas": [{"formula": "HfPdPt2", "space_group": "P4/mmm", "share_of_atoms": 0.667, "formation_energy_eV_per_atom": -1.077, "structure_is_from": "OQMD"}, {"formula": "HfPt", "space_group": "Cmcm", "share_of_atoms": 0.333, "formation_energy_eV_per_atom": -1.221, "structure_is_from": "the Materials Project"}], "energy_above_that_mixture_meV_per_atom": 51}, "notes_on_the_results": {"notes": ["No lower state came from starting with parallel spins.", "It has no gap, as the valence and conduction bands overlap, by at least 0.58 eV.", "With spin–orbit coupling it has no gap, as the valence and conduction bands overlap by at least 0.62 eV. Without it there is none, as they overlap by at least 0.58 eV. The two overlaps come from different k-points, so a change in them needn't all be the coupling's."]}, "run_times": {"relaxation_and_ground_state": ["The learned potential PET-MAD, first guess at the structure, which DFT may not use (12 atoms): 22 s on 4 vCPUs (Intel Xeon).", "Our DFT code, r²SCAN single point, 5 runs (12 atoms): from 36 s (48 k-points, spin-polarised) to 1.9 min (432 k-points) on 4 vCPUs (Intel Xeon), summing to 5.6 min.", "Our DFT code, r²SCAN relaxation (12 atoms, 210 k-points, 9 steps): 21 s on 16 vCPUs (AMD EPYC).", "Our DFT code, r²SCAN single point with band energies, 2 runs (12 atoms, 210 k-points): 69 s (bands at 209 k-points) and 93 s (bands at 624 k-points) on 16 vCPUs (Intel Xeon).", "Our DFT code, r²SCAN single point with band energies (12 atoms, 210 k-points, bands at 39 k-points): 84 s on 4 vCPUs (Intel Xeon).", "Our DFT code, r²SCAN single point with density of states (12 atoms, 108 k-points, 864-point k-mesh for the density of states): 15 s on 16 vCPUs (AMD EPYC).", "Our DFT code, r²SCAN+SOC single point with density of states (12 atoms, 108 k-points, 864-point k-mesh for the density of states): 1.7 min on 16 vCPUs (Intel Xeon).", "Our DFT code, r²SCAN+SOC single point with band energies (12 atoms, 108 k-points, bands at 15 k-points): 30 s on 16 vCPUs (AMD EPYC).", "Together these used 2.0 vCPU-hours."]}}